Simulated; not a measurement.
{"material": "amorphous Hf₅₇Ta₂₂Al₂₁ oxide", "family": "amorphous high-κ oxides", "design": {"base": "Hf", "second": "Al", "second_percent": 21, "third": "Ta", "third_percent": 22, "fourth": null, "fourth_percent": 0, "nitrogen": 0}, "nominal_atomic_percent": {"Al": 6.99, "Hf": 18.97, "O": 66.72, "Ta": 7.32}, "method": "The learned potential PET-MAD-S 1.6 cooled 6 melts of about 99 atoms (starting temperature 3900 to 4500 K) at 86 to 98 K/ps, with its pressure corrected to DFT's, to 45% of their starting temperature, and then to 300 K in a few ps. r²SCAN+rVV10 then relaxed each glass's atoms and volume at 0 K. Springs kept the hot anions from pairing. So fast a quench leaves more disorder than a real glass has, and the composition may really crystallise or unmix. VASP then calculated the cells in r²SCAN+rVV10 at one k-point, without spin. A cell counts as relaxed if no force is over 0.15 eV/Å. A learned potential proposes how the ions follow a strain or a field, and directions in which it slides are pinned. That can leave one cell's modulus a fifth too high. The moduli are Voigt's averages, an upper bound. Neighbours are counted within 1.32 times the cation's usual distance to its three nearest anions, and their means are over the cations. The mean bond length averages each kind of bond's median. The formation energy is from the elements' crystals and molecules, whose runs had their own cutoff and k-meshes, with no correction. The electrons' responses are plain r²SCAN's. The spectrum is of independent electrons on a finer mesh, with the empty bands raised by HSE06's shift. Tauc's line is fitted where α is 30,000 to 200,000 per cm, and no gap is given where it ends well below the cells' lowest transitions. The index is at 633 nm, from ε∞ in a finite field, with that spectrum's dispersion.", "check_against_measurements": {"summary": "Against measurements on dense films and bulk glasses of oxides and oxynitrides, this method's mean error, and its root-mean-square error in a change, were: density 1% low and 5% (45 cases); Young's modulus 18% low and 21% (29 cases); index 1% high and 3% (34 cases); dielectric constant κ 3% low and 37% (76 cases); Tauc gap 13% low and 23% (31 cases, and 1 with no value). Over amorphous materials of all sorts, they were 1% high and 2% for 50 bond lengths, and 1% high and 13% for 53 coordination numbers. No formation energy or thermal conductivity was compared.", "properties": {"density": {"bar": "met", "least_change_taken_as_resolved": "12%"}, "Young's modulus": {"bar": "missed, with an error in a change of 21% (23% among films), against a bar of 11% and 64% for predicting no change", "least_change_taken_as_resolved": "26%"}, "refractive index": {"bar": "missed, with an error in a change of 4.1% among films, against a bar of 3.5% and 19% for predicting no change", "least_change_taken_as_resolved": "7%"}, "dielectric constant κ": {"bar": "missed, with an error in a change of 37% (45% among films), against a bar of 15% and 90% for predicting no change", "least_change_taken_as_resolved": "57%"}, "Tauc gap": {"bar": "missed, with an error in a change of 23%, against a bar of 9% and 39% for predicting no change", "least_change_taken_as_resolved": "26%"}, "mean bond length": {"bar": "missed, with an error in a change of 2.7% among films, against a bar of 2% and 22% for predicting no change", "least_change_taken_as_resolved": "4%"}, "mean coordination number": {"bar": "missed, with an error in a change of 13% (15% among films), against a bar of 10% and 69% for predicting no change", "least_change_taken_as_resolved": "17%"}}}, "density_g_per_cm3": {"mean": 8.151, "standard_error": 0.107, "cells": 6}, "youngs_modulus_gpa": {"mean": 133.542, "standard_error": 4.23, "cells": 6}, "refractive_index": {"mean": 2.046, "standard_error": 0.016, "cells": 4}, "static_dielectric_constant": {"mean": 17.371, "standard_error": 1.055, "cells": 4}, "tauc_gap_ev": {"mean": 4.988, "standard_error": 0.06, "cells": 4}, "mean_coordination": {"mean": 5.975, "standard_error": 0.051, "cells": 6}, "mean_bond_length_angstrom": {"mean": 2.035, "standard_error": 0.004, "cells": 6}, "formation_energy_ev_per_atom": {"mean": -3.466, "standard_error": 0.009, "cells": 6}, "reuss_lower_bound_on_youngs_modulus_gpa": 110.283, "neighbours": {"Al": {"O": {"number": 4.756, "median_distance_angstrom": 1.824}}, "Hf": {"O": {"number": 6.487, "median_distance_angstrom": 2.111}}, "O": {"Al": {"number": 0.494, "median_distance_angstrom": 1.824}, "Hf": {"number": 1.856, "median_distance_angstrom": 2.111}, "Ta": {"number": 0.63, "median_distance_angstrom": 1.976}}, "Ta": {"O": {"number": 5.791, "median_distance_angstrom": 1.976}}}, "spectrum": {"note": "Near and below the gap it includes the defect states that so fast a quench leaves.", "photon_energy_ev": [4.0, 4.5, 5.0, 5.5, 6.0, 6.5, 7.0, 7.5, 8.0], "epsilon_2": [0.0, 0.0, 0.034, 0.324, 1.114, 2.181, 3.234, 4.07, 4.558]}, "notes_on_the_results": {"remarks": ["HSE06's highest filled and lowest empty levels at Γ, which may be a defect's, lie 5.05, 5.12, 5.06, 4.44 eV apart in the cells. It puts the six levels on each side of the gap 1.10 eV further apart, on average, than r²SCAN does.", "Tauc's line is fitted to the cells' mean r²SCAN spectrum of independent electrons, raised by that much, where α is 30,000 to 200,000 cm⁻¹. α first reaches 10,000 cm⁻¹ at 5.15 eV and 100,000 cm⁻¹ at 5.90 eV.", "The cells' own indices are 1.999, 2.063, 2.050, 2.070, and those cells' mean density is 8.215 g/cm³."]}, "run_times": ["melt and quench on the learned potential PET-MAD-S 1.6 (with VASP's single points, to correct its pressure), 6 runs (97 to 99 atoms): 4,404 to 5,990 s each on 4 vCPUs (AMD EPYC).", "r²SCAN+rVV10 relaxation in VASP, 6 runs (97 to 99 atoms): 228 to 1,063 s each on 16 vCPUs (AMD EPYC).", "r²SCAN response to a field in VASP, 4 runs (97 to 99 atoms): 834 to 2,518 s each on 16 vCPUs (AMD EPYC, Intel Xeon).", "r²SCAN+rVV10 force constants in VASP, 4 runs (97 to 99 atoms): 520 to 984 s each on 16 vCPUs (AMD EPYC).", "r²SCAN+rVV10 elastic constants in VASP, 6 runs (97 to 99 atoms): 646 to 1,718 s each on 16 vCPUs (AMD EPYC, Intel Xeon).", "HSE06 levels in VASP, 4 runs (97 to 99 atoms): 175 to 218 s each on 16 vCPUs (AMD EPYC, Intel Xeon).", "r²SCAN optical spectrum in VASP, 4 runs (97 to 99 atoms): 442 to 819 s each on 16 vCPUs (AMD EPYC, Intel Xeon)."]}